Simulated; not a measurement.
{"formula": "KHg2PdBr8", "space_group": "P-1", "property": "altermagnetism and spin splitting", "method": {"name": "r²SCAN+rVV10", "program": "dft", "known_error": "Its classing of a given order agreed with a second analysis for all 137 antiferromagnets in our tests, so it is as sure as the calculated order and structure."}, "notes": ["These values belong to the calculated collinear order, which may well not be the real one, and another order would have others.", "In the calculated order, spins are opposed in all of the Pd–Pd pairs at 6.53 Å and in none at 6.65 Å. The real crystal's pattern can be another.", "The values leave out spin–orbit coupling.", "The remaining notes are on the crystal's structure and ground state.", "Without a U, the gap in r²SCAN+rVV10 of a compound with moments on an open d shell can be several times too narrow.", "r²SCAN+rVV10 can choose the wrong magnetic order, or give one to a crystal that really has none."], "caution": "The crystal's structure or ground state is in some doubt; see the notes after the results.", "structure": {"cell": {"a": 6.65, "b": 6.53, "c": 9.103, "alpha": 111.22, "beta": 92.46, "gamma": 102.19}, "sites": [["K", "1a", 0, 0, 0], ["Hg", "2i", 0.5163, 0.2816, 0.771], ["Pd", "1b", 0, 0, 0.5], ["Br", "2i", 0.0789, 0.6786, 0.2271], ["Br", "2i", 0.2198, 0.884, 0.6667], ["Br", "2i", 0.3071, 0.2767, 0.4854], ["Br", "2i", 0.4942, 0.2815, 0.0876]], "relaxed_in": "r²SCAN+rVV10", "starting_structure": "a calculated one from the Alexandria database"}, "values": {"is_altermagnet": false, "largest_spin_moment_within_a_sphere_μB": 0.49}, "ground_state": {"method": "r²SCAN+rVV10", "program": "dft", "energy_above_hull_meV_per_atom": 47, "magnetic_order": "antiferromagnetic"}, "notes_on_the_results": {"notes": ["It isn't an altermagnet, since a translation takes one spin's atoms to the other's, which makes the two spins' bands the same at every k-point. None of the orders that were searched is one.", "The remaining notes are on the crystal's structure and ground state.", "The crystal's relaxation moved far from the starting structure."]}}